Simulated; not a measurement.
{"formula": "RbMn5S8", "space_group": "P1", "property": "relaxed structure and formation energy", "method": {"name": "r²SCAN", "program": "dft", "known_error": "On compounds other than oxides and halides in our tests, it missed measured formation enthalpies by 0.06 eV per atom and volumes by 1.6% on average. Its competing phases and elements may have used any of our builds. Put on one zero, their energies agreed within 0.13 meV per atom in nine of ten, but about one magnetic run in fifty ended in another state."}, "notes": ["A learned potential took the relaxation's first steps, and DFT finished it. No distortion of lower symmetry was looked for, except any that an order of spins or orbitals brings, so the crystal may be unstable against one.", "The hull is built from a list of measured and predicted phases of these elements, in the same method. Most of those were relaxed by a learned potential and then loosely by DFT, which in a few left the potential's cell as it was.", "In our tests the cohesive energies of 22 transition metals missed by 0.4 eV per atom on average, and a compound carries its elements' errors in proportion.", "A label such as Mn1 counts that element's sites, in the structure's order.", "The crystal's structure is within 0.1 Å of space group P-1.", "The formation energy is relative to bcc Rb, antiferromagnetic δ-Mn (lower in r²SCAN than its usual form) and orthorhombic S₈.", "r²SCAN can choose the wrong magnetic order, or give one to a crystal that really has none."], "caution": "Some of these results are doubtful; see the notes after them.", "structure": {"cell": {"a": 3.74, "b": 8.79, "c": 8.891, "alpha": 105.42, "beta": 96.13, "gamma": 90.95}, "sites": [["Rb", "1a", 0, 0, 0], ["Mn", "1a", 0.0793, 0.4665, 0.3068], ["Mn", "1a", 0.2215, 0.8422, 0.419], ["Mn", "1a", 0.5039, 0.5016, 0.0001], ["Mn", "1a", 0.7611, 0.1634, 0.5801], ["Mn", "1a", 0.9327, 0.5333, 0.691], ["S", "1a", 0.1043, 0.6528, 0.1634], ["S", "1a", 0.1778, 0.3345, 0.5038], ["S", "1a", 0.3233, 0.0191, 0.6613], ["S", "1a", 0.49, 0.672, 0.8382], ["S", "1a", 0.5172, 0.328, 0.1589], ["S", "1a", 0.6592, 0.9838, 0.3381], ["S", "1a", 0.8145, 0.6649, 0.4921], ["S", "1a", 0.9026, 0.3483, 0.8366]], "relaxed_in": "r²SCAN", "before_relaxation": {"source": "a calculated one from the Alexandria database", "space_group": "C2/m", "cell": {"a": 17.591, "b": 3.46, "c": 8.706, "beta": 105.48}, "sites": [["Rb", "2a", 0, 0, 0], ["Mn", "2d", 0, 0.5, 0.5], ["Mn", "4i", 0.1632, 0, 0.4983], ["Mn", "4i", 0.2051, 0, 0.8353], ["S", "4i", 0.0733, 0, 0.6577], ["S", "4i", 0.2573, 0, 0.3421], ["S", "4i", 0.3322, 0, 0.0132], ["S", "4i", 0.4104, 0, 0.6567]]}}, "values": {"formation_energy_eV_per_atom": -0.998, "energy_above_hull_meV_per_atom": 14, "cohesive_energy_eV_per_atom": 3.89, "band_gap_eV": 0.33, "gap_is_direct": false, "least_direct_gap_eV": 0.4, "density_g_per_cm3": 3.66, "volume_Å3_per_atom": 19.99, "magnetic_order": "ferrimagnetic", "kind_of_order_is_decided_in_this_method": true, "net_moment_μB_per_formula_unit": 4.0, "dimensions_of_bonding": 3, "is_polar": false, "nearest_neighbours_Å": {"Mn–S": 2.29, "Rb–S": 3.32}, "neighbours": {"Rb": "10 S at 3.32 to 3.76 Å and 2 Rb at 3.74 Å", "Mn1 and Mn5": "6 S (5 at 2.33 to 2.47 and 1 at 3.26 to 3.33 Å) and 1 Mn at 3.17 to 3.20 Å", "Mn2 and Mn4": "6 S at 2.29 to 2.85 Å [MnS₆ octahedron, uneven bonds, angles 83 to 99°]", "Mn3": "6 S (4 at 2.33 to 2.37 and 2 at 2.66 to 2.67 Å) [MnS₆ octahedron, uneven bonds, angles 84 to 96°]", "S1 and S8": "4 Mn at 2.33 to 2.67 Å and 1 Rb at 3.72 to 3.73 Å", "S2 and S7": "5 Mn (3 at 2.34 to 2.42, 1 at 2.80 to 2.85 and 1 at 3.26 to 3.33 Å)", "S3, S4, S5 and S6": "3 Mn at 2.29 to 2.61 Å and 2 Rb at 3.32 to 3.76 Å"}, "lowest_mixture_of_other_formulas": [{"formula": "RbMn4S8", "space_group": "R-3m", "share_of_atoms": 0.663, "formation_energy_eV_per_atom": -0.929, "structure_is_from": "Alexandria"}, {"formula": "MnS", "space_group": "F-43m", "share_of_atoms": 0.245, "formation_energy_eV_per_atom": -1.12, "structure_is_from": "the Materials Project"}, {"formula": "Rb2Mn3S4", "space_group": "Ibam", "share_of_atoms": 0.092, "formation_energy_eV_per_atom": -1.313, "structure_is_from": "the Materials Project"}], "energy_above_that_mixture_meV_per_atom": 14}, "notes_on_the_results": {"notes": ["The crystal's relaxation began in space group C2/m with 14 atoms in the primitive cell, and didn't keep that symmetry.", "Through their 6 S, Mn1 and Mn5 each share a face with 1 Mn, edges with 6 Mn, and corners with 4 Mn (Mn–S–Mn 123 to 132°). Through their 6 S, Mn2 and Mn4 each share a face with 1 Mn, edges with 4 Mn, and corners with 6 Mn (Mn–S–Mn 123 to 135°). Through its 6 S, Mn3 shares edges with 6 Mn, and corners with 4 Mn (Mn–S–Mn 129 to 135°). That count leaves out Rb.", "The MnS in the mixture lies 45 meV per atom below its usual form, which is in space group Fm-3m (COD 9008675).", "No other structure of this formula was found to lie lower.", "Against the structure on which the magnetic orders were first compared, the lowest one's relaxation strains the crystal by up to 7.0% and shifts atoms by up to 0.32 Å.", "The band gap runs from the top of the valence bands at a point near k = (0.01, 0.44, −0.21) in the majority spin to the bottom of the conduction bands at a point near k = (0.1, 0.45, −0.42) in the other. At their nearest, the two edges' k-points lie 0.21 Å⁻¹ apart. The least direct gap within one spin lies at the zone-boundary point k = (0, 0.5, −0.5). Here k is in the reciprocal axes of the conventional cell.", "Without a U, the gap in r²SCAN of a compound with moments on an open d shell can be several times too narrow."]}, "run_times": {"relaxation_and_ground_state": ["The learned potential PET-OMat, first guess at the structure, which DFT may not use (14 atoms): 9 s on 4 vCPUs (AMD EPYC).", "r²SCAN single point (14 atoms, 60 k-points, spin-polarised): 11 s on 4 vCPUs (AMD EPYC).", "r²SCAN single point, 49 runs (spin-polarised): from 5 s (14 atoms, 192 k-points, light settings) to 2.0 min (28 atoms, 240 k-points) on 16 vCPUs, summing to 15 min.", "r²SCAN relaxation, 10 runs (spin-polarised): from 10 s (14 atoms, 192 k-points, 2 steps) to 64 s (28 atoms, 80 k-points, 14 steps) on 16 vCPUs, summing to 5.8 min.", "r²SCAN single point with band energies, 3 runs (14 atoms, 160 k-points, spin-polarised): from 20 s (bands at 45 k-points) to 73 s (bands at 261 k-points) on 16 vCPUs, summing to 2.2 min.", "Together these used 6.2 vCPU-hours."]}}